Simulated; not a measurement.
{"formula": "NaTlNiCl6", "space_group": "P-31c", "property": "orbital make-up of the electronic states", "method": {"name": "r²SCAN+U+rVV10 (U = 2.4 eV on Ni), with Löwdin's projections of the states", "program": "our DFT code", "known_error": "In our tests on eleven compounds of Cr to Ni, VASP's U, which acts on other orbitals than our DFT code's, gave the d states 1 to 9 points more of the valence edge, in one made the lowest empty state another band's, and moved the d states' centre up by up to 0.4 eV and the anion's p down by up to 0.6 in the five where those were compared, while another choice of orbitals often changes a share by 10 to 60% of itself."}, "notes": ["Our DFT code projects the states on free atoms' orbitals, made orthogonal by Löwdin's method, and our own script averages over energy, so counts and shares are approximate.", "A shell's centre is the mean energy of the middle 80% of its filled states, over all its element's atoms, and its marks are the means around their 10% and 90% points. Its count includes its share of the bonds, so a formally empty shell has one too.", "Energies are from the valence-band top, and states are counted down to −12 eV, or −17 for Tl 6s, Tl 6p and Cl 3p. A shell may have gaps between its marks, so its centre is a mean and needn't be a level. Weight in a distant band can pull a mark far out, and the centre too.", "The U lowers the filled states of the shell that it acts on and raises the empty ones, so these figures depend on its size.", "The shares of the highest filled and the lowest empty state are means over any states that are degenerate with them. Those within 0.3 eV can differ, since a flatter band nearby can outweigh that state.", "The rest of the states lies in shells that aren't named, such as most elements' outer s, or in no orbital, as between the atoms. Most metals' empty p shells aren't projected on, so their neighbours' counts and shares take in part of that weight.", "These states are calculated without spin–orbit coupling, which would split Tl 6p.", "The remaining notes are on the crystal's structure and ground state.", "In our tests on five chlorides and bromides, the gap in r²SCAN with a U was up to 1.5 eV too narrow.", "r²SCAN+U+rVV10 can choose the wrong magnetic order, or give one to a crystal that really has none."], "caution": "The crystal's structure or ground state is in some doubt; see the notes after the results.", "values": {"filled_shells": {"Tl 6s": {"electrons_per_atom": 1.0, "centre_eV": -5.82, "lower_mark_eV": -12.6, "upper_mark_eV": -4.3}, "Tl 6p": {"electrons_per_atom": 1.3, "centre_eV": null, "lower_mark_eV": null, "upper_mark_eV": -1.5}, "Ni 3d": {"electrons_per_atom": 8.3, "centre_eV": -2.77, "lower_mark_eV": -4.6, "upper_mark_eV": -0.9}, "Cl 3p": {"electrons_per_atom": 5.5, "centre_eV": -1.45, "lower_mark_eV": -3.6, "upper_mark_eV": -0.2}}, "shares_within_0.3_eV_of_the_valence_band_top_percent": {"Cl 3p": 93, "Ni 3d": 6, "the rest": 1}, "shares_within_0.3_eV_of_the_conduction_band_bottom_percent": {"Cl 3p": 48, "Tl 6s": 44, "Ni 3d": 1, "the rest": 6}, "shares_of_the_highest_filled_state_percent": {"Cl 3p": 88, "Ni 3d": 11, "the rest": 1}, "shares_of_the_lowest_empty_state_percent": {"Tl 6s": 40, "Cl 3p": 40, "the rest": 19}, "other_spins_edge_below_the_valence_band_top_eV": 0.11, "other_spins_edge_above_the_conduction_band_bottom_eV": 0.04, "top_and_bottom_have_opposite_spins": false}, "structure": {"cell": {"a": 6.414, "c": 12.013}, "sites": [["Na", "2b", 0, 0, 0], ["Tl", "2c", "1/3", "2/3", 0.25], ["Ni", "2d", "2/3", "1/3", 0.25], ["Cl", "12i", 0.0226, 0.3677, 0.6324]], "relaxed_in": "r²SCAN+U+rVV10 (U = 2.4 eV on Ni)", "starting_structure": "a calculated one from the Alexandria database"}, "ground_state": {"method": "r²SCAN+U+rVV10", "program": "our DFT code", "energy_above_hull_meV_per_atom": 2, "magnetic_order": "ferromagnetic", "kind_of_order_is_decided_in_this_method": false}, "notes_on_the_results": {"notes": ["Part of Tl 6p lies far down, among the s bands, which pull its lower mark down to −14.1 eV, and can pull its centre too, which comes out at −6.97 eV, so neither is given as a value.", "The remaining notes are on the crystal's structure and ground state.", "The magnetic order is undecided, since the lowest states are too close to rank with confidence."]}, "run_times": {"this_property": ["Our DFT code, r²SCAN+U+rVV10 single point with density of states (18 atoms, 75 k-points, 500-point k-mesh for the density of states, spin-polarised): 60 s on 16 vCPUs (Intel Xeon)."]}}